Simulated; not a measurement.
{"formula": "BaAg2In5", "space_group": "Immm", "property": "plasma frequency and Fermi velocity", "method": {"name": "r²SCAN", "program": "The DFT code and BoltzTraP2 26.3.1", "known_error": "In our tests on 28 metals, its plasma frequencies missed the measured ones by 13% in the median and were mostly too high, most of all in the magnets Fe and FeSn, at 1.7 and 2.6 times the measured."}, "notes": ["BoltzTraP2 interpolated the bands from 1151 irreducible k-points. The sums over the Fermi surface are at 300 K, without spin–orbit coupling. The plasma frequency is Drude's, unscreened. All electrons are taken to have one mean free path λ, which isn't calculated. Correlations that make electrons heavier are left out."], "values": {"plasma_frequency_eV": 4.81, "rms_fermi_velocity_1e5_m_per_s": 8.4, "resistivity_times_mean_free_path_1e-16_ohm_m2": 18.6, "lowest_plasma_frequency_eV": 4.24, "highest_plasma_frequency_eV": 5.4, "resistivity_times_mean_free_path_along_best_axis_1e-16_ohm_m2": 14.8, "resistivity_times_mean_free_path_along_worst_axis_1e-16_ohm_m2": 23.1}, "structure": {"cell": {"a": 4.572, "b": 8.117, "c": 11.194}, "sites": [["Ba", "2a", 0, 0, 0], ["Ag", "4j", 0.5, 0, 0.251], ["In", "2d", 0.5, 0, 0.5], ["In", "8l", 0, 0.1902, 0.3541]], "relaxed_in": "r²SCAN", "starting_structure": "a calculated one from the Alexandria database"}, "ground_state": {"method": "r²SCAN", "program": "dft", "energy_above_hull_meV_per_atom": 30, "magnetic_order": "none"}, "notes_on_the_results": {"notes": ["The plasma frequency is 5.40 eV along a, 4.74 along c and 4.24 along b, with a root mean square of 4.81. On their own k-mesh, these sums have 0.33 states per eV and atom at the Fermi level.", "The resistivity times λ is 14.8 × 10⁻¹⁶ Ω m² along a, 19.8 along c and 23.1 along b, with a harmonic mean of 18.6."]}, "run_times": {"this_property": ["r²SCAN single point with band energies (8 atoms, 288 k-points, bands at 71 k-points): 22 s on 4 vCPUs (AMD EPYC).", "r²SCAN single point with band energies, 6 runs (8 atoms, 288 k-points): from 19 s (bands at 188 k-points) to 35 s (bands at 1,151 k-points) on 16 vCPUs (AMD EPYC), summing to 2.5 min.", "BoltzTraP2, band interpolation and Boltzmann transport, 4 runs (8 atoms): from 8 s (5 bands, 188 irreducible k-points) to 17 s (5 bands, 1,151 irreducible k-points) on 4 vCPUs, summing to 49 s.", "Together these used 44 vCPU-minutes."]}}